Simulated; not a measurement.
{"property": "adsorption energy", "adsorbate": "MoOCl4", "adsorbate_name": "tetrachlorooxomolybdenum", "adsorbate_formula": "Cl4MoO", "surface": "bare NiSi(010), in the setting Pnma, whose b is the shortest axis", "series": ["Adsorption of compounds of Mo on bare NiSi(010), in the setting Pnma, whose b is the shortest axis, changing the ligands", "Adsorption of MoOCl4 on bare silicides and aluminides, changing the compound"], "definition": "The energy of the slab with one adsorbate, less those of the relaxed clean slab and the free adsorbate, so that a negative one means binding. It has no zero-point, thermal or spin–orbit term.", "method": "Plane-wave PAW DFT, with a dipole correction and Gaussian smearing of 0.2 eV, extrapolated to none. r²SCAN+rVV10 relaxed the slabs at a cutoff of 570 eV with a shifted 2×2 mesh, and their energies are single points with a shifted 3×3 mesh. rev-vdW-DF2 and vdW-DF2 each relaxed the lowest structure and its references again, with no search of its own (so a looser form may be lower in it) and with the slab scaled to its own lattice, at 510 eV (570 for vdW-DF2). The free adsorbate is in a box, at Γ with 0.01 eV of smearing. The DFT code's cutoffs are the middle of a smooth edge, and its single points have its search for lower electronic states. The slab's runs have no spin, and that with the adsorbate was tested for a magnetic state.", "slab": "The slab was cut from the bulk crystal, with 5 atomic layers. The lowest 2 are held at the bulk's places. Its cell has 40 Ni and 40 Si, and one adsorbate on one side, which is 0.89 per nm².", "search": "The learned potential PET-MAD with D3 and another learned potential proposed poses from 208 starts and 48 further moves. DFT took a few steps in 13 trials, and went on to relax 3. The search was for the whole molecule, and didn't look for its reactions, whose products may lie much lower. Starts were put in contact, so a barrier may lie between the gas and a structure here.", "known_errors": "This sort of face wasn't checked against measurements. On others r²SCAN+rVV10 mostly bound small adsorbates too strongly, with mean errors of 23% for atoms, radicals and CO on bare metals, 31% for other molecules there and 41% on bare conducting compounds. Against the RPA on its own structures, on Cu, Ru, Mo and TiN, r²SCAN+rVV10 bound molecules more strongly by 0.42 eV on average (44%, in 38 cases), and atoms and radicals by 0.45 eV (12%, in 17). rev-vdW-DF2 did so by 21% and 13%. In 70 random cases, two searches that were at least as thorough as this one differed by over 0.05 eV in five (by up to 1.2 eV, or about 50%), and in a sixth only one of them found a minimum with the molecule whole. So a lower structure is missed in a few per cent or more. In 25 cases, 1.3 to 2 times the area moved the energy by 0.02 eV on average (1%), and 0.19 at most. On ten metallic faces two more held layers moved CO's and O's energies by 0.06 eV on average (2%), and by 0.13 at most.", "notes": ["This five-layer slab takes a (1×2) distortion of up to 0.5 Å, which is calculated and not a measured one, and an adsorbate can change it.", "The energies here count from a higher, metastable form."], "doubts": ["Some of these results are doubtful; see the notes after them."], "adsorption_energy_eV": {"r²SCAN+rVV10": -4.34, "rev-vdW-DF2": -3.71, "vdW-DF2": null}, "why_null": {"vdW-DF2": "It didn't keep this form in that functional. It is split into Cl3MoO (bonded to the surface's Ni and Si) and Cl (bonded to the surface's Si). Within the adsorbate 1 Mo–Cl bond opened."}, "agreement": "The 2 functionals agree on the sign. They span 0.63 eV, or 15% of r²SCAN+rVV10's value.", "lower_product_from_another_start": {"about": "So in r²SCAN+rVV10 the whole adsorbate is at best metastable. The barrier to this wasn't calculated and may be high, and other products may lie lower.", "binding": "It is split into Cl3MoO (bonded to the surface's Ni and Si) and Cl (bonded to the surface's Si). Within the adsorbate 1 Mo–Cl bond opened.", "energy_from_the_same_zero_eV": {"r²SCAN+rVV10": -4.64, "rev-vdW-DF2": null, "vdW-DF2": -3.0}, "why_null": {"rev-vdW-DF2": "In that functional the slab distorted far from the adsorbate, so its energy isn't that of binding alone."}}, "log10_of_the_desorption_rate_per_s": {"about": "Only an estimate, which takes the binding energy for the barrier. Its prefactor of 1e16 per second is assumed, and could be off by two or three powers of ten. Each 0.1 eV of error in the energy is about another, and r²SCAN+rVV10 mostly binds too strongly, so the true rate is probably higher, and may lie outside the range. A reaction may come first.", "150 °C": {"r²SCAN+rVV10": -36, "range_over_the_functionals": [-36, -28]}, "300 °C": {"r²SCAN+rVV10": -22, "range_over_the_functionals": [-22, -17]}}, "in_r²SCAN+rVV10": {"geometry": {"about": "A bond here is a distance within 0.4 Å of the sum of two covalent radii, or 0.3 Å with H.", "binding": "Its Mo is bonded to 1 Ni and 1 Si of the surface; its O is bonded to 1 Si of the surface; 1 of its Cl is bonded to 1 Ni of the surface; 2 of its Cl are each bonded to 1 Si of the surface.", "bonds_to_the_surface": {"adsorbate Mo (which had bonds to 4 Cl and 1 O) to surface Si": {"ang": [2.54], "bond_index_ICOBI": [0.54]}, "adsorbate O (which had bonds to 1 Mo) to surface Si": {"ang": [1.67], "bond_index_ICOBI": [0.72]}, "adsorbate Cl (which had bonds to 1 Mo) to surface Ni": {"ang": [2.23], "bond_index_ICOBI": [0.24]}, "adsorbate Mo (which had bonds to 4 Cl and 1 O) to surface Ni": {"ang": [2.76], "bond_index_ICOBI": [0.24]}, "adsorbate Cl (which had bonds to 1 Mo) to surface Si": {"ang": [2.19, 2.27], "bond_index_ICOBI": [0.67, 0.52]}}, "height_of_its_lowest_O_over_the_outermost_Ni_and_Si_ang": 1.54, "its_most_changed_bonds_free_and_adsorbed_ang": {"Mo–Cl": [[2.289, 2.648], [2.289, 2.436], [2.289, 2.402], [2.289, 2.312]], "Mo–O": [[1.651, 1.841]]}, "largest_move_in_the_slab_but_for_H_ang": {"Ni": 0.44}, "shortest_distance_to_its_periodic_images_ang": 5.11}, "parts_of_the_energy_eV": {"straining_the_slab": 0.43, "straining_the_adsorbate": 3.16, "between_its_periodic_images_without_the_slab": -0.01, "joining_the_two_in_those_shapes": -7.92}, "rVV10's_term_within_the_whole_eV": -0.66, "bader_charges_e": {"net_on_the_adsorbate's_atoms": -1.98, "at_its_closest_bonds_before_and_after": {"adsorbate O (which had bonds to 1 Mo)": [-0.65, -1.3], "adsorbate Mo (which had bonds to 4 Cl and 1 O)": [2.39, 1.67], "surface Ni": [-0.53, -0.31], "adsorbate Cl (which had bonds to 1 Mo)": [-0.44, -0.52]}}, "dipole_of_the_free_adsorbate_debye": 0.21, "work_function_clean_and_covered_eV": [4.81, 5.55], "d_band_centre_of_the_clean_site_from_the_fermi_level_eV": {"Ni": -1.97}, "vibrations": {"about": "Harmonic and unscaled. The slab is fixed but for atoms bonded to the adsorbate (unless 6.5 or more times as heavy as their partner), so some modes are partly the slab's. The zero-point change is with all of it fixed. The adsorbed list has only modes with over 12% of their kinetic energy on the adsorbate, so it may lack the Mo–Si, Mo–Ni and Si–Cl stretching against the surface, in which mostly the slab's lighter atom moves. Modes against the surface are rough, and those under 100 cm⁻¹ aren't listed.", "free_per_cm": [1054, 408, 406, 394, 307, 260, 259, 224, 175, 158, 157], "adsorbed_per_cm": [759, 584, 407, 378, 367, 333, 323, 315, 299, 276, 270, 253, 234, 205, 202, 184, 177, 172, 158, 153, 137, 124, 108], "change_of_zero_point_energy_on_adsorption_eV": 0.02}, "other_relaxed_structures": [{"binding": "Its Mo is bonded to 1 Si of the surface; its O is bonded to 1 Si of the surface; 2 of its Cl are each bonded to 1 Ni of the surface; 1 of its Cl is bonded to 1 Si of the surface.", "closest_bonds": ["adsorbate Mo (which had bonds to 4 Cl and 1 O) to surface Si, 2.47 Å", "adsorbate O (which had bonds to 1 Mo) to surface Si, 1.66 Å"], "energy_from_the_same_zero_eV": -4.21}], "structure": {"about": "In Å, from the slab's nearest atom, with z along the outward normal.", "cell_ang": [[10.179, 0.0, 0.0], [0.0, 11.095, 0.0], [0.0, 0.0, 28.0]], "adsorbate": ["Mo 0.85 2.33 1.99", "O 0.48 0.60 1.48", "Cl -1.80 2.32 2.05", "Cl 0.48 4.65 2.49", "Cl 0.90 1.98 4.27", "Cl 3.27 2.25 2.19"], "nearest_atoms_of_the_slab": ["Si 0.00 0.00 0.00", "Si -2.47 2.83 0.03", "Ni 0.84 4.51 0.29", "Si 2.50 2.87 0.14", "Ni 0.98 1.67 -1.47", "Ni 0.88 -2.20 -0.21", "Si 0.07 6.64 -0.17", "Ni -1.70 -1.46 -0.04", "Si 1.91 -0.50 -1.44", "Ni -1.69 5.08 -0.19", "Ni -1.55 1.17 -1.40", "Si 5.08 0.04 -0.05", "Ni 3.46 5.03 -0.19", "Si -0.48 3.43 -1.31", "Ni 3.50 1.16 -1.38", "Ni -4.22 4.25 -0.07", "Ni 3.39 -1.40 -0.03"]}}, "as_the_other_functionals_relaxed_it": {"rev-vdW-DF2": {"lattice_longer_by_percent": 0.9, "binding": "Its O is bonded to 1 Si of the surface; its Mo is bonded to 1 Ni and 1 Si of the surface; 1 of its Cl is bonded to 1 Ni of the surface; 2 of its Cl are each bonded to 1 Si of the surface. Within the slab 4 Ni–Si bonds formed.", "bond_from_its_O_to_Si_ang": 1.68, "clean_slab's_largest_move_from_r²SCAN+rVV10's_scaled_one_ang": 0.5}}, "orbital_levels_from_the_vacuum_eV": {"about": "An empty level within 1.2 eV of the vacuum is left out.", "r²SCAN+rVV10": {"free_adsorbate": {"highest_filled": -7.88, "lowest_empty": -6.22}}}, "notes_on_the_results": {"doubts": ["In rev-vdW-DF2 an atom of the slab far from the adsorbate moved by 0.5 Å, so that value may depend on the size of the cell, and compare two forms of the slab."]}, "runs_below": "They are those on the slab with its adsorbate, and any that ran out of memory. The references' had like inputs, and are left out with their warnings. The first steps were stopped after six on purpose, which the DFT code can call a failure.", "run_times": ["relaxations with a learned potential, and not DFT (86 atoms): 25 s on one shared H100.", "search for poses with the learned potential PET-MAD-S 1.6.0 and D3 (86 atoms): 753 s on 16 vCPUs (Intel Xeon).", "r²SCAN+rVV10 first steps from several poses in the DFT code, 4 runs (86 atoms): 582 to 2,203 s each on 8 vCPUs (AMD EPYC, Intel Xeon).", "r²SCAN+rVV10 relaxation, 3 runs (86 atoms): 148 to 194 s each on 8 vCPUs (AMD EPYC).", "r²SCAN+rVV10 forces at displaced structures, for vibrations, in the DFT code (86 atoms): 3,670 s on 8 vCPUs (AMD EPYC).", "r²SCAN+rVV10 single point (86 atoms): 1,133 s on 16 vCPUs (AMD EPYC).", "r²SCAN+rVV10 single point, 2 runs (86 atoms): 302 to 408 s each on 8 vCPUs (AMD EPYC).", "rev-vdW-DF2 relaxation, 2 runs (86 atoms): 137 to 224 s each on 8 vCPUs (AMD EPYC).", "rev-vdW-DF2 single point, 2 runs (86 atoms): 101 to 146 s each on 8 vCPUs (AMD EPYC, Intel Xeon).", "vdW-DF2 relaxation, 2 runs (86 atoms): 748 to 783 s each on 8 vCPUs (AMD EPYC, Intel Xeon).", "vdW-DF2 single point, 2 runs (86 atoms): 151 to 315 s each on 8 vCPUs (Intel Xeon)."]}